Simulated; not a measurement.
{"formula": "RbCoIrCl6", "space_group": "C2", "property": "effective masses", "method": {"name": "r²SCAN+U+rVV10 without spin–orbit coupling or phonons, as the bare bands' conductivity masses, averaged over each edge's carriers at 300 K", "program": "The DFT code and BoltzTraP2 26.3.1"}, "notes": ["A carrier's mass is the harmonic mean over directions.", "The distance to the next band is the least at one k-point, among the states within 0.1 eV of the edge.", "A density-of-states mass is that of one band with both spins which would hold as many carriers.", "Spin–orbit coupling on its heavy atoms can change the masses markedly.", "The moments are held in their order, which a real crystal may have lost at 300 K. Another order, even of nearly the same energy, can halve or double a heavy mass.", "Values are capped at 50 mₑ. A heavier mass is only rough, and the interpolation's noise can make it far too light.", "These masses can depend strongly on the U, and with the same U two codes differed by a quarter in one of our tests. Real carriers in such a crystal may hop as small polarons, which are left out.", "Coordinates of k are in the reciprocal axes of the conventional cell.", "The remaining notes are on the crystal's structure and ground state.", "The crystal's structure is within 0.1 Å of space group P312.", "In our tests on five chlorides and bromides, the gap in r²SCAN with a U was up to 1.5 eV too narrow.", "With spin–orbit coupling a gap in r²SCAN+U+rVV10 is usually too narrow, so it needn't be nearer the real one than the gap without.", "r²SCAN+U+rVV10 can choose the wrong magnetic order, or give one to a crystal that really has none.", "With a U, an order of the d orbitals can distort a crystal far more than it really does."], "caution": "Some of these results are doubtful; see the notes after them.", "values": {"electron_mass_mₑ": "over 50", "electron_masses_by_direction_mₑ": {"along a": "over 50", "along b": "over 50", "along c": "over 50"}, "electron_density_of_states_mass_mₑ": 23, "effective_density_of_conduction_states_at_300_K_per_cm3": 2.8e+21, "conduction_bottom_at": "near k = (0.6, 0, 0.08)", "distance_to_the_next_conduction_band_of_its_spin_eV": 0.28, "distance_to_the_conduction_bottom_of_the_other_spin_eV": 0.3, "hole_mass_mₑ": 6.3, "hole_masses_by_direction_mₑ": {"at 5° from a": 4.4, "along b": 6.4, "at 5° from the normal to the ab plane": 11}, "hole_density_of_states_mass_mₑ": 5.7, "effective_density_of_valence_states_at_300_K_per_cm3": 3.4e+20, "valence_top_at": "zone-boundary point k = (0, 1, 0)", "distance_to_the_next_valence_band_of_its_spin_eV": 0.01, "distance_to_the_valence_top_of_the_other_spin_eV": 0.02}, "structure": {"cell": {"a": 6.166, "b": 10.752, "c": 7.358, "beta": 90.01}, "sites": [["Rb", "2a", 0, 0, 0], ["Co", "2b", 0, 0.6671, 0.5], ["Ir", "2b", 0, 0.334, 0.5], ["Cl", "4c", 0.1357, 0.4946, 0.6843], ["Cl", "4c", 0.1701, 0.1835, 0.6835], ["Cl", "4c", 0.1871, 0.8235, 0.6821]], "relaxed_in": "r²SCAN+U+rVV10 (U = 2.3 eV on Co)", "starting_structure": "a calculated one from the Alexandria database"}, "ground_state": {"method": "r²SCAN+U+rVV10", "program": "dft", "energy_above_hull_meV_per_atom": 28, "magnetic_order": "ferromagnetic", "kind_of_order_is_decided_in_this_method": false}, "notes_on_the_results": {"notes": ["Electrons, whose edge lies at a point near k = (0.6, 0, 0.08): 79 mₑ along a, 170 along b and 960 along c, with a harmonic mean of 150. Their density-of-states mass, that of one band with both spins which would hold as many carriers as all their valleys do, is 23.0 mₑ. At the edge's own wavevector, the next band of its spin lies 0.40 eV higher. Among the states within 0.1 eV of the edge, that vertical distance falls to about 0.28 eV. The other spin's edge lies about 0.30 eV higher.", "HSE06 puts the conduction bottom at zone-boundary point k = (0.5, 0.5, −0.5), so the electrons' masses may differ from these.", "The remaining notes are on the crystal's structure and ground state.", "The crystal's relaxation began in space group P312 with 9 atoms in the primitive cell, and didn't keep that symmetry.", "The magnetic order is undecided, since the lowest states are too close to rank with confidence."], "on_the_method": {"known_error": "We have no test on magnets or on bands as narrow as its electrons' and holes', whose masses depend strongly on the functional and the U, and whose real carriers often hop as small polarons."}}, "run_times": {"this_property": ["r²SCAN+U+rVV10 single point with band energies, 6 runs (9 atoms, 180 k-points, spin-polarised): from 20 s (bands at 1 k-point) to 61 s (bands at 320 k-points) on 16 vCPUs (Intel Xeon), summing to 3.9 min.", "BoltzTraP2, band interpolation and Boltzmann transport (9 atoms, 11 bands, 599 irreducible k-points): 7 s on 4 vCPUs (Intel Xeon).", "Together these used 63 vCPU-minutes."]}}